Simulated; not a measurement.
{"formula": "ErVO4", "space_group": "I4_1/amd", "property": "band gap", "method": {"name": "HSE06, without phonons or spin–orbit coupling", "program": "our DFT code"}, "notes": ["Real 4f levels can lie within the gap, and absorb light below it.", "The remaining notes are on the crystal's structure and ground state.", "Er is calculated as trivalent, with its 4f electrons held in the core, so their moment and levels are left out. Its PAW file is pslibrary's, regenerated with an added f projector that was set by agreement with VASP."], "structure": {"origin_choice": 2, "cell": {"a": 7.06, "c": 6.233}, "sites": [["Er", "4a", 0, 0.75, 0.125], ["V", "4b", 0, 0.25, 0.375], ["O", "16h", 0, 0.0646, 0.1996]], "relaxed_in": "r²SCAN", "starting_structure": "a measured one from the Crystallography Open Database"}, "values": {"band_gap_eV": 4.48, "gap_type": "direct", "valence_top_at": "Γ", "conduction_bottom_at": "Γ", "least_direct_gap_eV": 4.48}, "ground_state": {"method": "r²SCAN", "program": "our DFT code", "energy_above_hull_meV_per_atom": 0, "band_gap_eV": 3.33, "magnetic_order_without_4f_moments": "none"}, "notes_on_the_results": {"on_the_method": {"known_error": "In our tests on 35 oxides of early transition metals to which it gave over 4 eV, HSE06's gap was always wider than the measured one, mostly an edge of absorption, by 1.0 eV on average."}}, "run_times": {"this_property": ["Our DFT code, HSE06 single point with band energies (12 atoms, 32 k-points, bands at 1 k-point): 19 s on 16 vCPUs (AMD EPYC)."]}}